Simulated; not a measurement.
{"material": "amorphous SiO₂/largely crystalline HfO₂ with an oxide layer of 75% Al and 25% V", "family": "dipole layers between amorphous silica and largely crystalline hafnia", "design": {"dopant": "V", "codopant": "Al", "share": 75}, "added_cations_1e14_per_cm2": {"Al": 5.44, "V": 1.81}, "method": "Learned potentials made this structure. NEP89 quenched the two films, and PET-MAD relaxed them, and then, with every mass set to 25 u, melted the middle of the stack at 5000 K, held it at 3200 K for 4.5 ps, cooled it to 1400 K in 9 ps and then to 100 K, and relaxed it. r²SCAN at 500 eV (PAW, Γ point, dipole correction) then relaxed it for up to 12 steps, towards 0.12 eV/Å. Atoms tagged 0 stayed where the potentials put them, and those tagged 2 moved as one body. The undoped stacks' and crystalline oxides' values were calculated beforehand in the DFT code, with the same PAW files. A threshold shift is the vacuum step of a blank, which is the same stack with a layer of HfO₂, less this stack's.", "check_against_measurements": "This method missed its check: for six elements, differences between mean shifts were 0.32 V off, where 0.25 was allowed and predicting no change gives 0.44. That supports a large change's direction, and not its size. The other quantities are unchecked. Measured with Al alone, in other stacks: +40 mV for each 10¹⁴/cm² (Suarez-Segovia et al., IEEE Electron Device Letters), and +0.12 V for 0.56 nm of its oxide (Zheng et al., IEEE Transactions on Electron Devices, 2022). No measured shift was compared for V.", "limits": "There is no silicon channel, gate metal or fixed charge, and the layer was put at the interface by hand. The potentials have no explicit long-range electrostatics. PET-MAD's energies favour large dipoles more than r²SCAN's do, so it probably exaggerates differences between layers. The slab's free faces can set its gap. The melt's height is fixed by an assumed volume for each oxide, which the added thickness mostly repeats.", "note": "This is one small glass. Its step scatters from glass to glass by 0.6 to 1.2 V, depending on the layer, so only the mean of many is a prediction. A state's shares are as the DFT code divides it among the atoms, and another division would give other shares.", "zero_of_the_shifts": "The blank only adds HfO₂ to HfO₂, which should shift nothing, yet its vacuum step lies 0.26 ± 0.05 V from that of the stack with no layer, for an unknown cause. So the zero of these shifts is unsure by about that much, and those from the blank were mostly more negative than the measured ones.", "threshold_shift_of_all_cells_V": {"mean": 0.284, "standard_error": 0.077, "cells": 127, "mean_from_the_stack_with_no_layer": 0.555}, "r2SCAN": {"vacuum_step_hafnia_less_silica_eV": -2.541, "slab_gap_eV": 1.384, "highest_filled_state_shares": {"O": 0.95, "Si": 0.03, "Hf": 0.0, "Al": 0.02, "V": 0.0}, "lowest_empty_state_shares": {"O": 0.24, "Si": 0.0, "Hf": 0.03, "Al": 0.0, "V": 0.73}, "threshold_shift_V": 1.25, "largest_force_left_eV_per_angstrom": 0.073, "dopants": {"Al": {"effective_coordination_number": 4.27, "oxygen_bond_angstrom": 1.805, "share_of_its_oxygens_on_Si": 0.32, "share_of_its_oxygens_on_Hf": 0.53}, "V": {"effective_coordination_number": 3.59, "oxygen_bond_angstrom": 1.737, "share_of_its_oxygens_on_Si": 0.0, "share_of_its_oxygens_on_Hf": 0.78}}, "Si_O_Si_bridges": 44, "oxygens_on_one_Si": 8, "O_O_bonds": 0}, "structure_from_the_learned_potentials": {"cell_angstrom": [10.5, 10.5, 29.0], "elements": "O Si O Si O O O Si Si Si Si O O O O O O O Si O O O O O O O O Si Si O O O Si Si Si Si O O O O O Si O Si Si O O Si O O O Si Si Si O O Si O O O O O O O O O O Si Si O O Si O O O Hf Hf O O O O Hf Hf O O Hf O O O Hf Hf O Hf O O O O O O Hf Hf Hf O Hf Hf O O O O O O O O O Hf Hf Hf O O O O Hf Hf O O O Hf O O Hf O Hf Hf O Hf O O O O Hf O O O O Al Al O V O O O O Al O O Al O Al O O O V O Al O O", "tags": "0001110010001000011100110010001011000011000011100001111111001111101111101221112211222212211111211122221112111111111222212222221111212121221222221111111111111111111111", "positions_angstrom": [[5.39, 8.342, 6.007], [2.246, 3.444, 6.091], [2.34, 6.485, 8.075], [3.644, 8.824, 11.093], [9.202, 5.297, 10.869], [7.054, 9.368, 13.266], [1.194, 2.421, 5.374], [0.856, 8.887, 6.59], [7.857, 4.66, 10.249], [4.861, 2.137, 6.706], [2.404, 6.354, 6.446], [0.125, 1.775, 7.699], [9.691, 9.064, 10.378], [1.341, 10.381, 6.152], [5.27, 7.155, 8.323], [6.27, 3.005, 6.718], [5.158, 4.375, 8.566], [3.328, 3.727, 10.36], [2.126, 0.836, 11.159], [6.034, 6.294, 13.582], [3.773, 2.955, 5.799], [7.704, 4.504, 8.601], [9.188, 0.148, 12.44], [4.163, 5.713, 11.814], [3.962, 6.274, 6.077], [1.108, 8.76, 8.187], [2.538, 7.948, 10.277], [6.443, 4.4, 7.57], [5.823, 9.786, 6.621], [7.312, 9.922, 6.032], [7.41, 10.295, 10.626], [1.628, 7.661, 5.851], [5.69, 5.353, 12.205], [6.483, 2.643, 11.692], [0.986, 2.712, 8.679], [5.941, 8.342, 9.178], [6.418, 5.698, 6.578], [5.719, 9.681, 8.25], [3.438, 10.411, 10.781], [0.366, 0.663, 16.621], [4.353, 1.982, 8.257], [0.433, 1.247, 6.195], [5.031, 0.62, 6.147], [8.786, 10.09, 6.585], [10.202, 9.516, 11.856], [5.15, 8.449, 10.574], [3.62, 8.39, 12.674], [1.553, 7.498, 9.089], [9.752, 8.802, 6.322], [9.444, 0.815, 5.733], [1.853, 4.984, 5.756], [2.942, 4.567, 11.738], [0.214, 5.201, 10.319], [7.09, 6.251, 14.942], [10.256, 8.265, 12.867], [2.359, 1.673, 12.477], [7.581, 0.002, 12.249], [5.448, 2.368, 10.496], [0.121, 3.906, 9.326], [8.699, 10.322, 8.2], [7.541, 8.132, 9.253], [6.666, 5.588, 10.93], [5.91, 3.82, 12.671], [0.319, 6.624, 9.58], [1.578, 1.712, 9.862], [2.088, 3.343, 7.69], [1.433, 5.101, 11.384], [8.379, 9.498, 9.571], [4.513, 3.126, 9.418], [7.802, 3.186, 10.928], [3.791, 10.41, 17.358], [5.295, 6.881, 6.721], [3.354, 4.012, 20.082], [7.726, 0.653, 23.622], [7.398, 9.403, 21.809], [4.772, 5.888, 19.495], [7.32, 0.743, 18.107], [0.678, 6.026, 17.716], [10.167, 0.658, 23.571], [4.87, 9.409, 21.613], [8.82, 4.21, 19.315], [2.062, 0.825, 18.076], [1.036, 4.152, 22.098], [2.475, 4.151, 23.624], [4.916, 7.657, 23.571], [8.872, 5.903, 23.198], [1.076, 9.203, 17.884], [7.726, 4.152, 23.626], [2.149, 2.402, 21.81], [9.876, 2.403, 19.421], [7.288, 7.645, 18.387], [6.218, 5.892, 18.147], [7.726, 4.147, 17.478], [6.034, 0.735, 19.861], [2.476, 0.652, 23.624], [3.319, 2.657, 18.055], [9.243, 1.942, 14.848], [6.912, 4.904, 15.765], [7.398, 2.404, 21.811], [3.621, 5.902, 23.199], [3.622, 9.401, 23.198], [6.286, 4.154, 22.099], [8.768, 2.234, 17.6], [9.974, 5.993, 19.461], [10.079, 9.361, 19.523], [2.148, 9.403, 21.809], [8.78, 0.667, 19.62], [5.923, 7.617, 19.993], [3.122, 5.457, 18.109], [0.85, 4.314, 19.928], [0.966, 2.683, 18.129], [5.828, 4.174, 20.023], [6.562, 0.442, 16.157], [3.583, 7.837, 18.91], [4.832, 2.421, 19.505], [1.035, 0.653, 22.098], [8.872, 2.403, 23.199], [10.167, 4.158, 23.568], [10.121, 2.41, 21.614], [6.297, 2.564, 18.021], [7.727, 7.652, 23.623], [1.036, 7.653, 22.096], [8.871, 9.402, 23.198], [2.476, 7.651, 23.622], [10.12, 9.412, 21.612], [10.12, 5.912, 21.613], [4.63, 9.544, 19.383], [3.148, 7.445, 15.792], [8.708, 7.64, 19.802], [2.169, 7.437, 17.507], [2.148, 5.901, 21.809], [4.436, 7.834, 14.344], [6.286, 7.653, 22.098], [0.798, 0.62, 19.798], [6.285, 0.652, 22.097], [3.447, 0.668, 19.707], [7.399, 5.902, 21.812], [10.167, 7.658, 23.569], [0.751, 7.621, 19.957], [3.621, 2.402, 23.2], [4.871, 2.408, 21.615], [4.916, 4.157, 23.571], [4.917, 0.654, 23.57], [4.87, 5.911, 21.614], [9.561, 8.021, 14.388], [6.961, 9.53, 15.046], [8.661, 6.246, 17.627], [2.318, 4.016, 18.746], [1.213, 2.767, 15.088], [4.994, 9.572, 14.874], [8.716, 6.469, 14.716], [6.258, 9.372, 18.184], [10.112, 9.499, 16.541], [3.769, 1.696, 15.103], [1.116, 10.154, 11.588], [9.903, 6.038, 16.357], [0.122, 7.724, 15.856], [2.673, 2.467, 13.991], [6.536, 7.677, 15.579], [2.987, 4.024, 13.236], [8.861, 9.313, 17.836], [10.274, 2.434, 15.921], [9.589, 4.25, 16.34], [4.692, 0.494, 15.883], [8.809, 9.379, 15.242], [6.782, 1.366, 12.604]]}, "structure_after_r2SCAN": {"cell_angstrom": [10.5, 10.5, 29.0], "elements": "O Si O Si O O O Si Si Si Si O O O O O O O Si O O O O O O O O Si Si O O O Si Si Si Si O O O O O Si O Si Si O O Si O O O Si Si Si O O Si O O O O O O O O O O Si Si O O Si O O O Hf Hf O O O O Hf Hf O O Hf O O O Hf Hf O Hf O O O O O O Hf Hf Hf O Hf Hf O O O O O O O O O Hf Hf Hf O O O O Hf Hf O O O Hf O O Hf O Hf Hf O Hf O O O O Hf O O O O Al Al O V O O O O Al O O Al O Al O O O V O Al O O", "tags": "0001110010001000011100110010001011000011000011100001111111001111101111101221112211222212211111211122221112111111111222212222221111212121221222221111111111111111111111", "positions_angstrom": [[5.39, 8.342, 6.007], [2.246, 3.444, 6.091], [2.34, 6.485, 8.075], [3.628, 8.874, 11.015], [9.185, 5.316, 10.856], [6.963, 9.378, 13.064], [1.194, 2.421, 5.374], [0.856, 8.887, 6.59], [7.846, 4.688, 10.227], [4.861, 2.137, 6.706], [2.404, 6.354, 6.446], [0.125, 1.775, 7.699], [9.712, 9.126, 10.304], [1.341, 10.381, 6.152], [5.27, 7.155, 8.323], [6.27, 3.005, 6.718], [5.158, 4.375, 8.566], [3.277, 3.764, 10.297], [2.146, 0.881, 11.103], [5.938, 6.456, 13.411], [3.773, 2.955, 5.799], [7.704, 4.504, 8.601], [9.154, 0.169, 12.364], [4.123, 5.791, 11.665], [3.962, 6.274, 6.077], [1.108, 8.76, 8.187], [2.522, 7.967, 10.264], [6.443, 4.4, 7.57], [5.823, 9.786, 6.621], [7.312, 9.922, 6.032], [7.394, 10.376, 10.53], [1.628, 7.661, 5.851], [5.636, 5.434, 12.082], [6.439, 2.708, 11.686], [0.986, 2.712, 8.679], [5.941, 8.342, 9.178], [6.418, 5.698, 6.578], [5.719, 9.681, 8.25], [3.437, 10.451, 10.7], [0.208, 0.831, 16.246], [4.353, 1.982, 8.257], [0.433, 1.247, 6.195], [5.031, 0.62, 6.147], [8.786, 10.09, 6.585], [10.21, 9.582, 11.767], [5.14, 8.465, 10.568], [3.5, 8.476, 12.59], [1.553, 7.498, 9.089], [9.752, 8.802, 6.322], [9.444, 0.815, 5.733], [1.853, 4.984, 5.756], [2.912, 4.639, 11.646], [0.184, 5.221, 10.282], [6.997, 6.367, 14.73], [10.295, 8.292, 12.718], [2.416, 1.785, 12.362], [7.547, 0.06, 12.137], [5.384, 2.408, 10.521], [0.121, 3.906, 9.326], [8.699, 10.322, 8.2], [7.537, 8.131, 9.29], [6.654, 5.648, 10.853], [5.872, 3.927, 12.625], [0.291, 6.642, 9.547], [1.585, 1.716, 9.821], [2.088, 3.343, 7.69], [1.395, 5.151, 11.353], [8.365, 9.513, 9.542], [4.484, 3.139, 9.396], [7.764, 3.229, 10.929], [3.662, 10.533, 17.079], [5.295, 6.881, 6.721], [3.123, 4.197, 19.704], [7.492, 0.825, 23.225], [7.164, 9.575, 21.411], [4.549, 6.072, 19.1], [7.156, 0.87, 17.792], [0.501, 6.046, 17.405], [9.933, 0.83, 23.174], [4.635, 9.582, 21.215], [8.607, 4.347, 18.974], [1.889, 1.003, 17.698], [0.801, 4.325, 21.7], [2.241, 4.324, 23.227], [4.682, 7.83, 23.173], [8.638, 6.076, 22.8], [0.892, 9.4, 17.546], [7.492, 4.325, 23.229], [1.914, 2.575, 21.412], [9.698, 2.556, 19.055], [7.061, 7.78, 17.957], [6.002, 6.034, 17.769], [7.528, 4.238, 17.157], [5.81, 0.9, 19.491], [2.242, 0.824, 23.226], [3.125, 2.858, 17.665], [9.084, 2.128, 14.472], [6.755, 4.984, 15.456], [7.164, 2.577, 21.413], [3.386, 6.075, 22.801], [3.387, 9.574, 22.8], [6.051, 4.327, 21.701], [8.607, 2.351, 17.251], [9.731, 6.142, 19.093], [9.866, 9.53, 19.146], [1.914, 9.575, 21.412], [8.577, 0.83, 19.313], [5.712, 7.776, 19.591], [2.936, 5.632, 17.726], [0.63, 4.446, 19.558], [0.783, 2.845, 17.757], [5.616, 4.34, 19.631], [6.469, 0.596, 15.829], [3.353, 7.994, 18.586], [4.62, 2.594, 19.114], [0.801, 0.826, 21.701], [8.638, 2.576, 22.802], [9.933, 4.331, 23.17], [9.887, 2.582, 21.216], [6.112, 2.696, 17.659], [7.492, 7.825, 23.226], [0.802, 7.826, 21.698], [8.637, 9.575, 22.801], [2.242, 7.824, 23.224], [9.886, 9.585, 21.214], [9.885, 6.084, 21.215], [4.41, 9.711, 18.99], [2.981, 7.572, 15.574], [8.497, 7.814, 19.384], [1.906, 7.564, 17.216], [1.914, 6.074, 21.412], [4.327, 7.887, 14.194], [6.051, 7.826, 21.7], [0.591, 0.804, 19.412], [6.051, 0.825, 21.7], [3.224, 0.857, 19.35], [7.164, 6.075, 21.414], [9.933, 7.83, 23.171], [0.547, 7.766, 19.541], [3.387, 2.574, 22.802], [4.636, 2.581, 21.218], [4.682, 4.33, 23.173], [4.683, 0.827, 23.172], [4.635, 6.084, 21.216], [9.467, 8.099, 14.161], [6.863, 9.628, 14.815], [8.481, 6.36, 17.282], [2.102, 4.196, 18.357], [1.068, 2.935, 14.81], [4.919, 9.623, 14.698], [8.609, 6.56, 14.457], [6.073, 9.533, 17.828], [9.978, 9.674, 16.224], [3.619, 1.8, 14.98], [1.124, 10.244, 11.602], [9.749, 6.111, 16.048], [-0.004, 7.822, 15.648], [2.592, 2.614, 13.859], [6.513, 7.766, 15.483], [2.986, 4.166, 13.17], [8.672, 9.547, 17.475], [10.094, 2.586, 15.581], [9.401, 4.353, 16.014], [4.603, 0.588, 15.628], [8.709, 9.479, 14.949], [6.761, 1.414, 12.57]]}, "run_times": ["melt and quench of 2 cells with the learned potential PET-MAD, 64 runs (166 atoms): 2,394 to 5,449 s each on 4 vCPUs (AMD EPYC, Intel Xeon).", "r²SCAN relaxation, 128 runs (166 atoms): 111 to 646 s each on 16 vCPUs (AMD EPYC, Intel Xeon).", "HSE06 single point, 4 runs (166 atoms): 408 to 1,117 s each on 16 vCPUs (AMD EPYC, Intel Xeon)."]}